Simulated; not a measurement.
{"material": "P4₂/mnm TaO₂(100) on Pnma Cr₃C(010)", "family": "joints between two conductors", "design": {"substrate": "Cr3C", "film": "TaO2", "fit": 1}, "method": "One abrupt interface between two stoichiometric slabs in vacuum, at 0 K, with the film strained to the substrate. Indices are on the axes of each space group's standard setting. Each crystal was relaxed beforehand in r²SCAN+rVV10 in VASP. The learned potential PET-MAD ranked its faces and endings, and with D3 chose the arrangement, and but for magnetic metals and some other magnets set the film's thinning and inner displacements and each slab's far face, which DFT holds as they are. r²SCAN+rVV10 in our DFT code (PAW, 480 eV, dipole correction) relaxed up to 6 Å on each side of the interface, and the same atoms of each slab alone, for up to three pairs of endings. The values are those of the pair with the highest work of separation less the cost of its two cuts, which is the potential's less what the bare slabs gain in DFT.", "check_against_measurements": {"summary": "The works were compared with published values for 30 pairs. The 6 pairs of solid elements, whose values rest on estimated surface energies, were 0.27 J/m² off (root mean square), but the 24 of a metal on a carbide, nitride or boride, mostly measured as liquid drops and then raised by 28% (the median by which the solid metals' calculated surface energies exceed their liquids' measured surface tensions), were 1.3 J/m² too high on average, and their differences hardly beat predicting none (1.15 against 1.26 J/m²). The work functions of 41 faces, nearly all of elements, were 0.31 eV off, and 0.11 eV too low on average. Works between other compounds, and the distance, are unchecked. About a fifth of the library was added after this comparison: most of its magnets, ordered alloys and semimetals, every crystal of over 24 atoms, and those with Pr, Nd or a noble gas.", "properties": {"work of separation": {"bar": "missed, with an error in a change of 1.18 J/m², against a bar of 0.45 and 1.44 for predicting no change", "least_change_taken_as_resolved": "1.45 J/m²"}, "contact potential": {"bar": "missed, with an error in a change of 0.41 eV, against a bar of 0.30 and 0.82 for predicting no change", "least_change_taken_as_resolved": "0.45 eV"}}}, "warnings": ["Nothing tests how far the two crystals would react in time, or whether this interface could be grown. Other faces, endings or oxygen contents can give very different values."], "substrate": {"formula": "Cr3C", "space_group": "Pnma", "lattice_lengths_A": [5.187, 6.558, 4.47], "face": "(010)", "cells_in_the_ending": 1, "outer_planes_before_relaxing": "Cr₂, Cr₂ at 0.7 Å, Cr₂C₂ at 2.0 Å", "on_the_relaxed_bare_face": "each element's outermost atom lies at a depth of 0.0 Å for Cr and 1.9 Å for C", "bare_work_function_eV": 4.73}, "film": {"formula": "TaO2", "space_group": "P4_2/mnm", "lattice_lengths_A": [4.948, 4.948, 2.853], "face": "(100)", "cells_in_the_ending": 1, "outer_planes_before_relaxing": "O, Ta at 1.1 Å, O at 2.1 Å, O at 2.5 Å", "on_the_relaxed_bare_face": "each element's outermost atom lies at a depth of 0.0 Å for O and 1.2 Å for Ta", "note": "The lattice lengths are the unstrained crystal's, and the bare levels the strained film's.", "bare_work_function_eV": 4.5}, "fit": "3 cells of TaO₂(100) on 2 of Cr₃C(010), with [010] along [100], in 46.4 Å² and 109 atoms; the film is strained by +4.8% and +4.4% in the plane and −7.1% along its normal", "values": {"work_of_separation_J_per_m2": 3.08, "shortest_distance_across_A": 1.81, "contact_potential_eV": -0.23}, "standard_errors": {}, "definitions": {"work_of_separation_J_per_m2": "The energy to part the interface into two relaxed slabs, with the film still strained.", "shortest_distance_across_A": "The shortest distance between an atom of the substrate and one of the film.", "contact_potential_eV": "The film's work function less the substrate's, on the bare faces that join."}, "search": ["the learned potential PET-MAD, with D3's dispersion, relaxed 48 placings of 3 pairs of endings, and has a work of separation of 2.80 J/m² for this one", "Cr₃C ends, before relaxing and in one cell of its face, in Cr₂, Cr₂ at 0.7 Å, Cr₂C₂ at 2.0 Å", "TaO₂ ends, before relaxing and in one cell of its face, in O, Ta at 1.1 Å, O at 2.1 Å, O at 2.5 Å"], "other_endings": ["in the same DFT with Cr₃C ending in Cr₂, Cr₂C₂ at 1.3 Å, Cr₂ at 2.6 Å, which ranks 0.78 J/m² behind: contact potential +0.20 eV and work of separation 2.57 J/m², with a bare work function of 4.30 eV for Cr₃C and O–Cr nearest across (its joined cell's furthest atom, of O, moved 0.48 Å)", "in the same DFT with Cr₃C ending in Cr₂C₂, Cr₂ at 1.3 Å, Cr₂ at 2.0 Å, which ranks 1.28 J/m² behind: contact potential +0.50 eV and work of separation 1.84 J/m², with a bare work function of 4.00 eV for Cr₃C and O–Cr nearest across (its joined cell's furthest atom, of Ta, moved 0.94 Å)"], "bonding": "shortest distance across 1.81 Å (O–Cr, the film's atom first); contacts within 1.17 times their covalent radii and 0.7 Å of both atoms' shortest: O–Cr 12.9 per nm² at 1.81–2.05 Å, Ta–Cr 8.6 per nm² at 2.55–2.78 Å", "structure": {"cell_A": [[0.0, 5.187, 0.0], [-8.94, 0.0, 0.0], [0.0, 0.0, 38.4]], "symbols": "Cr Cr C C Cr Cr Cr Cr Cr Cr C C Cr Cr Cr Cr Cr Cr C C Cr Cr Cr Cr Cr Cr C C Cr Cr Cr Cr Cr Cr C C Cr Cr Cr Cr Cr Cr C C Cr Cr Cr Cr Cr Cr C C Cr Cr Cr Cr Cr Cr C C Cr Cr Cr Cr O Ta O O Ta O O Ta O O Ta O O Ta O O Ta O O Ta O O Ta O O Ta O O Ta O O Ta O O Ta O O Ta O O Ta O O Ta O", "substrate_atoms": 64, "positions_from_the_learned_potential_A": [[-0.65, 5.1, 7.17], [-1.59, 2.51, 7.17], [-4.28, 3.29, 7.2], [-2.43, 0.69, 7.2], [-3.78, 1.66, 8.19], [-2.92, 4.25, 8.19], [-0.71, 3.51, 9.07], [-1.52, 0.91, 9.07], [-3.76, 0.16, 10.27], [-2.94, 2.75, 10.27], [-0.29, 1.93, 10.3], [-1.94, 4.52, 10.31], [-1.52, 0.9, 11.57], [-0.71, 3.5, 11.57], [-2.95, 4.28, 12.3], [-3.76, 1.69, 12.3], [-0.69, 5.06, 13.58], [-1.55, 2.46, 13.58], [-4.15, 3.25, 13.58], [-2.55, 0.65, 13.58], [-3.79, 1.69, 14.82], [-2.92, 4.26, 14.81], [-0.69, 3.54, 15.59], [-1.56, 0.93, 15.59], [-3.85, 0.12, 16.76], [-2.97, 2.75, 16.85], [-0.3, 1.97, 16.8], [-1.96, 4.52, 16.83], [-1.57, 0.93, 18.06], [-0.61, 3.55, 18.09], [-2.78, 4.19, 18.84], [-3.8, 1.32, 18.64], [-5.12, 5.1, 7.17], [-6.06, 2.51, 7.17], [-8.75, 3.29, 7.2], [-6.9, 0.69, 7.2], [-8.25, 1.66, 8.19], [-7.39, 4.25, 8.19], [-5.18, 3.51, 9.07], [-5.99, 0.91, 9.07], [-8.23, 0.16, 10.27], [-7.41, 2.75, 10.27], [-4.76, 1.93, 10.3], [-6.41, 4.52, 10.31], [-5.99, 0.9, 11.57], [-5.18, 3.5, 11.57], [-7.42, 4.28, 12.3], [-8.23, 1.69, 12.3], [-5.16, 5.06, 13.58], [-6.02, 2.46, 13.58], [-8.62, 3.25, 13.58], [-7.02, 0.65, 13.58], [-8.25, 1.69, 14.83], [-7.38, 4.28, 14.82], [-5.17, 3.52, 15.62], [-6.03, 0.95, 15.62], [-8.22, 0.17, 16.8], [-7.34, 2.8, 16.88], [-4.87, 1.98, 16.92], [-6.3, 4.59, 16.94], [-6.09, 0.95, 18.23], [-5.11, 3.52, 18.29], [-7.32, 4.19, 18.86], [-8.27, 1.59, 18.72], [-8.86, 2.16, 31.23], [-7.37, 2.5, 30.03], [-8.86, 3.7, 29.25], [-7.38, 0.96, 28.91], [-8.86, 5.14, 27.79], [-7.38, 4.06, 26.81], [-8.86, 1.53, 26.57], [-7.37, 2.52, 25.5], [-8.86, 3.56, 24.57], [-7.34, 0.93, 24.33], [-8.69, 5.09, 23.17], [-7.43, 3.73, 22.29], [-0.18, 1.3, 21.81], [-7.37, 1.99, 21.1], [-8.78, 3.13, 19.92], [-2.9, 2.16, 31.23], [-1.41, 2.5, 30.03], [-2.9, 3.7, 29.25], [-1.42, 0.96, 28.91], [-2.9, 5.14, 27.79], [-1.42, 4.06, 26.81], [-2.9, 1.53, 26.57], [-1.41, 2.52, 25.5], [-2.92, 3.54, 24.56], [-1.41, 0.94, 24.25], [-2.89, 5.1, 23.14], [-1.39, 4.21, 22.51], [-2.91, 1.38, 21.84], [-1.53, 1.99, 20.4], [-2.65, 3.63, 20.57], [-5.88, 2.16, 31.23], [-4.39, 2.5, 30.03], [-5.88, 3.7, 29.25], [-4.4, 0.96, 28.91], [-5.88, 5.14, 27.79], [-4.4, 4.06, 26.81], [-5.88, 1.53, 26.57], [-4.39, 2.52, 25.5], [-5.88, 3.54, 24.51], [-4.41, 0.9, 24.23], [-6.03, 5.08, 23.13], [-4.39, 4.13, 22.34], [-5.61, 1.38, 21.84], [-4.33, 2.56, 20.76], [-6.02, 3.44, 20.14]], "relaxed_positions_A": [[-0.65, 5.1, 7.17], [-1.59, 2.51, 7.17], [-4.28, 3.29, 7.2], [-2.43, 0.69, 7.2], [-3.78, 1.66, 8.19], [-2.92, 4.25, 8.19], [-0.71, 3.51, 9.07], [-1.52, 0.91, 9.07], [-3.76, 0.16, 10.27], [-2.94, 2.75, 10.27], [-0.29, 1.93, 10.3], [-1.94, 4.52, 10.31], [-1.52, 0.9, 11.57], [-0.71, 3.5, 11.57], [-2.95, 4.28, 12.3], [-3.76, 1.69, 12.3], [-0.69, 5.06, 13.58], [-1.55, 2.46, 13.58], [-4.15, 3.25, 13.58], [-2.55, 0.65, 13.58], [-3.77, 1.67, 14.83], [-2.95, 4.29, 14.82], [-0.7, 3.52, 15.59], [-1.53, 0.91, 15.59], [-3.96, 0.03, 16.93], [-2.93, 2.74, 16.8], [-0.29, 1.95, 16.8], [-1.99, 4.54, 16.77], [-1.5, 0.9, 18.11], [-0.74, 3.53, 18.1], [-2.71, 4.26, 18.8], [-3.55, 1.72, 18.62], [-5.12, 5.1, 7.17], [-6.06, 2.51, 7.17], [-8.75, 3.29, 7.2], [-6.9, 0.69, 7.2], [-8.25, 1.66, 8.19], [-7.39, 4.25, 8.19], [-5.18, 3.51, 9.07], [-5.99, 0.91, 9.07], [-8.23, 0.16, 10.27], [-7.41, 2.75, 10.27], [-4.76, 1.93, 10.3], [-6.41, 4.52, 10.31], [-5.99, 0.9, 11.57], [-5.18, 3.5, 11.57], [-7.42, 4.28, 12.3], [-8.23, 1.69, 12.3], [-5.16, 5.06, 13.58], [-6.02, 2.46, 13.58], [-8.62, 3.25, 13.58], [-7.02, 0.65, 13.58], [-8.23, 1.68, 14.84], [-7.41, 4.28, 14.85], [-5.18, 3.5, 15.62], [-6.01, 0.93, 15.6], [-8.22, 0.14, 16.86], [-7.38, 2.75, 16.87], [-4.79, 1.95, 16.85], [-6.31, 4.56, 16.89], [-6.03, 0.95, 18.17], [-5.24, 3.41, 18.3], [-7.36, 4.27, 18.81], [-8.15, 1.74, 18.77], [-8.86, 2.28, 31.29], [-7.37, 2.62, 30.09], [-8.86, 3.82, 29.31], [-7.38, 1.08, 28.96], [-8.87, 5.26, 27.84], [-7.38, 4.17, 26.86], [-8.87, 1.64, 26.63], [-7.37, 2.64, 25.56], [-8.85, 3.67, 24.61], [-7.32, 1.1, 24.39], [-8.66, 5.24, 23.21], [-7.43, 3.85, 22.27], [-0.2, 1.46, 21.86], [-7.39, 2.14, 21.23], [-8.77, 3.29, 19.91], [-2.9, 2.28, 31.29], [-1.41, 2.62, 30.09], [-2.9, 3.82, 29.31], [-1.42, 1.08, 28.96], [-2.91, 5.26, 27.84], [-1.42, 4.17, 26.86], [-2.91, 1.64, 26.63], [-1.41, 2.64, 25.56], [-2.92, 3.68, 24.61], [-1.43, 1.08, 24.3], [-2.89, 5.22, 23.17], [-1.4, 4.32, 22.53], [-2.92, 1.51, 21.85], [-1.52, 2.2, 20.47], [-2.69, 3.84, 20.56], [-5.88, 2.28, 31.29], [-4.39, 2.62, 30.09], [-5.88, 3.82, 29.31], [-4.4, 1.08, 28.96], [-5.89, 5.26, 27.84], [-4.4, 4.17, 26.86], [-5.89, 1.64, 26.63], [-4.39, 2.64, 25.56], [-5.89, 3.64, 24.56], [-4.39, 1.06, 24.28], [-6.05, 5.21, 23.17], [-4.37, 4.21, 22.36], [-5.62, 1.47, 21.82], [-4.35, 2.7, 20.83], [-5.97, 3.6, 20.15]], "largest_force_eV_per_A": 0.062}, "run_times": ["structure search with the learned potential PET-MAD and D3 (109 atoms): 364 s on 16 vCPUs (AMD EPYC).", "r²SCAN+rVV10 relaxation of a slab in our DFT code, 7 runs (45 to 109 atoms): 98 to 756 s each on 16 vCPUs (AMD EPYC, Intel Xeon).", "r²SCAN+rVV10 single point of a slab in our DFT code, 7 runs (45 to 109 atoms): 28 to 356 s each on 16 vCPUs (AMD EPYC, Intel Xeon)."]}